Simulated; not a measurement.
{"formula": "Cs3AmF7", "space_group": "Cm", "property": "refractive index and optical absorption", "method": {"name": "r²SCAN by independent particles, moved to HSE06's gap, without excitons, local fields, phonons or spin–orbit coupling", "program": "dft", "known_error": "We have no test on magnets, and in our tests on 54 other crystals with direct gaps over 1.2 eV, it missed the refractive index measured below the gap by 3% on average."}, "notes": ["Spin–orbit coupling, which is left out, splits a partly filled f shell, and may change the gap and this spectrum markedly.", "The onsets share the error of HSE06's gap. We have no test on such magnets, and in our tests on four magnetic dioxides of actinides HSE06 missed the measured gap by 0.3 eV on average.", "Coordinates of k are in the reciprocal axes of the conventional cell.", "The remaining notes are on the crystal's structure and ground state.", "Nearly all the compounds of Am from which the hull is built are copies of like elements' compounds, so a missing competing phase is likelier than usual.", "A partly filled 5f shell has several states in r²SCAN, and a calculation can end in one that is up to 0.1 eV per atom above the lowest, with another gap and another ranking of the magnetic orders. In our tests against measurement, r²SCAN bound trivalent americium too weakly, by about 0.8 eV for each Am atom, and tetravalent by 0.4. So it can make americium divalent where it really isn't.", "r²SCAN puts the filled 5f levels of americium too high and the empty ones too low, so the real gap may be much wider than r²SCAN's, as it was by 1.5 to 2 eV in our tests of three dioxides.", "With spin–orbit coupling a gap in r²SCAN is usually too narrow, so it needn't be nearer the real one than the gap without.", "r²SCAN can choose the wrong magnetic order, or give one to a crystal that really has none."], "caution": "Some of these results are doubtful; see the notes after them.", "values": {"refractive_index_at_long_wavelengths": 1.5, "electronic_permittivity": 2.24, "refractive_index_at_589_nm": 1.51, "refractive_index_at_589_nm_by_polarisation": {"perpendicular to the bc plane": 1.5, "along c": 1.51, "along b": 1.52}, "birefringence_at_long_wavelengths": 0.016, "birefringence_at_589_nm": 0.018, "abbe_number": 56, "onset_of_direct_absorption_at_1_per_μm_eV": 3.55, "onset_above_band_gap_eV": 0.02, "onset_of_direct_absorption_at_10_per_μm_eV": 4.92, "direct_absorption_at_589_nm_per_μm": 0, "efficiency_of_an_ideal_solar_cell_0.5_μm_thick_by_direct_absorption_percent": 0.4}, "structure": {"cell": {"a": 9.84, "b": 9.039, "c": 7.503, "beta": 129.45}, "sites": [["Cs", "2a", 0, 0, 0], ["Cs", "4b", 0.0147, 0.2656, 0.5677], ["Am", "2a", 0.5518, 0, 0.1145], ["F", "2a", 0.3779, 0, 0.1974], ["F", "2a", 0.705, 0, 1.0011], ["F", "2a", 0.8232, 0, 0.4801], ["F", "4b", 0.1196, 0.2737, 0.2722], ["F", "4b", 0.3845, 0.1597, 0.831]], "relaxed_in": "r²SCAN", "starting_structure": "a guess, made by putting other elements into another crystal's structure, with its cell estimated from like compounds, by learned potentials and a fit to DFT's volumes"}, "ground_state": {"method": "r²SCAN", "program": "dft", "energy_above_hull_meV_per_atom": 9, "magnetic_order": "ferromagnetic", "kind_of_order_is_decided_in_this_method": false}, "notes_on_the_results": {"notes": ["Every transition is moved up by 2.25 eV, which makes the least direct gap 3.55 eV, as in HSE06. That is also its band gap, to within 0.02 eV.", "The transition across r²SCAN's least direct gap, at the zone-boundary point k = (0, 0, 0.5), is forbidden or nearly so: its Kane energy 2|p|²/m is under 0.01 eV. No transition at that point up to 3.0 eV higher has a mean Kane energy of 1 eV.", "Some polarisation reaches 1 per μm at 3.55 eV, but from 3.91 to 4.62 eV none does, and only at 5.68 eV do they all. The first polarisation lies along b and the last along b, 0° apart. In between, the strongest absorption falls back to 0.00 per μm, at 4.28 eV.", "Up to 11 eV, the mean ε₂, smoothed by 0.1 eV, has 6 peaks, of which the lowest in energy and the most prominent are 0.37 at 5.2 eV, 0.64 at 6.9 eV, 1.2 at 7.8 eV and 0.96 at 9.6 eV.", "The shift exceeds the gap that it corrects, so the strength of the absorption near the edge is uncertain. Where that absorption is strong, the index is uncertain too, even at long wavelengths. In a magnet one shift for all transitions is crude, and those within an ion's own shell, which colour many such crystals, are missing. With Am, spin–orbit coupling could lower the edge by anything from almost nothing to about 1.2 eV, and no value from this spectrum is corrected for that. If p, d or f levels of Am form a band edge, spin–orbit coupling mixes them, which can brighten a weak or forbidden transition, though not one that parity forbids, and can shrink the spread between polarisations. r²SCAN misplaces the f levels of Am, so the transitions from or to them are unreliable.", "A weaker band lies below the main absorption, and the onset at 1 per μm may be either's.", "The remaining notes are on the crystal's structure and ground state.", "The crystal lies 9 meV per atom above another structure of this formula, one built by analogy with a form of Na₃CeF₇, in space group Cm too but with its atoms arranged differently.", "The ground state's moments on americium are the spins alone, without the orbital moments that spin–orbit coupling brings. The real moments on americium, and their order, may be quite different, or they may vanish.", "The magnetic order is undecided, since the lowest states are too close to rank with confidence."]}, "run_times": {"this_property": ["HSE06 single point with band energies, 2 runs (11 atoms, 3×3×3 k-mesh, bands at 5 k-points, spin-polarised): 1.9 to 3.5 min each on 16 vCPUs.", "PBEsol+U single point, 2 runs (11 atoms, 12 k-points, spin-polarised): 21 s each on 4 vCPUs (Intel Xeon).", "PBEsol+U search for the lowest filling of the orbitals (11 atoms, 12 k-points, spin-polarised, light settings): 45 s on 4 vCPUs (Intel Xeon).", "r²SCAN single point with independent-particle optics, 2 runs (11 atoms, 150 k-points, spin-polarised): 76 s (1 k-point for the optics, 29 empty bands) and 8.8 min (60 empty bands, k·p interpolation between the k-points) on 16 vCPUs (Intel Xeon).", "Together these used 4.2 vCPU-hours."]}}